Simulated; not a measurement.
{"step": "ZnF2* → ZnF* + F*", "face": "W(110)", "about": "Part of a network of reactions for the thermal atomic layer deposition of W on itself. The slab was cut from the crystal at rev-vdW-DF2's lattice (a = 3.172 Å), and is 6.7 Å thick, with its lowest 50% of atoms held. In rev-vdW-DF2's tests of this slab with Cl, CO and an adatom, a finer k-mesh than the energies' moved an energy of adsorption by up to 0.04 eV (2.1%), a wider cell (where the site was the same) by 0.010 eV (0.5%), and more held layers by 0.02 eV (0.8%), where the percentages are of those energies' mean size.", "method": "Plane-wave PAW DFT in our DFT code. rev-vdW-DF2 made the structures and vibrations, from starts that learned potentials proposed, and r²SCAN+rVV10, optB88-vdW and RPBE are single points on those structures. optB88-vdW is close kin to rev-vdW-DF2, so their agreement shows little, and RPBE has no dispersion, so it binds large fragments too weakly. A star marks what is adsorbed. Each fragment is alone in its cell on a clean face, where a film that grows is crowded and rough. Energies are electronic, with no zero-point energy unless they say so. The slab is W64, with its lowest 32 atoms held, in a cell of 1.14 nm² by 22.5 Å, with a dipole correction. Its k-mesh is 3×3 for structures and 3×3 for energies, which are extrapolated from a Gaussian smearing of 0.2 eV. Each energy had a search for lower electronic states. rev-vdW-DF2's also tested for a magnet, and the other methods have spin only where it found one. Wavenumbers are with the slab held still, so by the reduced mass the stretch of a bond to one of its atoms is too low, by up to about half where that atom is much the lighter. Reactants and products are each at their lowest found, and apart, from runs that aren't among those timed here. Free molecules and solids were relaxed in rev-vdW-DF2 too, in cells and meshes of their own, and each method has one cutoff for them and the slab. Atoms count as bonded within 1.22 times the sum of their covalent radii plus 0.1 Å, and hollows of different stacking aren't told apart.", "search": "The learned potential PET-MAD began 18 scans and 40 guesses with the bonds half made, and refined the lowest, which it also tried at 24 other places. Another learned potential climbed from 32 copies of the lowest tops. DFT tried 3 of the lowest paths, and a lower one may exist. Moves between sites and conformers are taken to be faster than the step. One calculator jumped between all these structures, which is the likely cause of any warning on its trajectory's energy.", "known_errors": ["Against 15 barriers of small molecules on Ru, Rh, Ir and NiAl, derived from measurements (three are those of functionals that match molecular beams, one of them RPBE), the mean absolute error was 0.41 eV (46% of the mean size) in rev-vdW-DF2, 0.50 (55%) in r²SCAN+rVV10, 0.35 (39%) in optB88-vdW and 0.16 (18%) in RPBE. On average rev-vdW-DF2 put the 7 from the gas 0.56 eV (77%) too low, the 5 splittings on the surface 0.29 eV (31%) too low and the 3 recombinations 0.28 eV (22%) too high. In rev-vdW-DF2, 29 differences between them of over 0.2 eV (0.87 on average) were 58% off, and 86% had the right sign. So rev-vdW-DF2 missed our pass mark (0.2 eV and 25%, with differences under 50% off and 85% right in sign). RPBE met it. Trends between faces are barely tested. No measured case had a halogen, a precursor or a large ligand, or was on Mo or a silicide.", "In all 26 whole reactions that were checked against tabulated enthalpies (of metal halides, carbonyls and RuO₄), all four methods put the way from the gaseous precursor to the film too far uphill, by a mean 1.6 to 1.9 eV a molecule (47% to 57% of the mean size). Their spread doesn't show this error, and how it's shared among the steps is unknown.", "A random 162 steps were searched again on PET-MAD alone, about three times as hard and from another seed. In rev-vdW-DF2 its top was over 0.1 eV lower (about 14% of a typical barrier) in 24, and that much higher in 11. Only 10 of the lower ones were converged saddles that lead to the products, and those were at most 0.5 eV lower.", "As a test of the program alone, VASP made r²SCAN+rVV10 single points on the same structures for 1099 steps of smaller fragments without spin. Its barriers differed from our DFT code's by a mean 0.004 eV (0.6% of their mean size), and by at most 0.03."], "outcome": "On the lowest proposed path DFT found no saddle, and its start relaxed straight to the products. The top is no stationary point: DFT relaxed it with its reacting coordinates held where PET-MAD's path was highest, and with springs on any other bond within the adsorbate that was about to part.", "top_above_the_reactants_eV": {"rev-vdW-DF2": 0.0, "r²SCAN+rVV10": -0.07, "optB88-vdW": 0.03, "RPBE": 0.16, "range": "0.23 eV, of values near zero (0.10 eV without RPBE)"}, "top_above_the_free_molecule_eV": {"r²SCAN+rVV10": -3.01, "optB88-vdW": -2.73, "RPBE": -1.71, "signs": "agree"}, "reaction_energy_eV": {"rev-vdW-DF2": -0.27, "r²SCAN+rVV10": -0.35, "optB88-vdW": -0.23, "RPBE": -0.2, "range": "0.15 eV, 57% of their mean size (0.12 eV without RPBE)", "signs": "agree"}, "rates": {"about": "By transition-state theory, at kT/h over the highest in free energy of the top and the two sides, with no tunnelling, diffusion or count of equivalent paths. Where two fragments meet, a constant is per site, and is to be multiplied by both coverages. The adsorbate's atoms vibrate harmonically on a rigid slab, with imaginary modes and those under 50 cm⁻¹ raised to that, which understates the entropy of what is loosely bound.", "°C": [200, 300, 400], "forward": {"rev-vdW-DF2_zero_point_change_to_the_top_eV": 0.0, "rev-vdW-DF2_prefactor_over_the_top_at_300_°C_per_s": "1.1e+12", "log10_rate_constant_per_s": {"rev-vdW-DF2": [12.0, 12.0, 12.0], "r²SCAN+rVV10": [12.8, 12.7, 12.6], "optB88-vdW": [11.8, 11.8, 11.8], "RPBE": [10.3, 10.6, 10.8], "range": [2.5, 2.1, 1.8], "range_without_RPBE": [1.0, 0.9, 0.8]}}, "backward": {"rev-vdW-DF2_zero_point_change_to_the_top_eV": -0.01, "rev-vdW-DF2_prefactor_over_the_top_at_300_°C_per_s": "2.6e+12", "log10_rate_constant_per_s": {"rev-vdW-DF2": [9.6, 10.1, 10.5], "r²SCAN+rVV10": [9.6, 10.1, 10.4], "optB88-vdW": [9.7, 10.2, 10.5], "RPBE": [8.6, 9.3, 9.7], "range": [1.1, 0.9, 0.8], "range_without_RPBE": [0.1, 0.1, 0.1]}}, "from_the_gas": {"about": "Of an ideal gas that is trapped at every collision, and then either leaves or takes this step, on 15 sites a nm².", "collisions_per_site_and_s_at_10_Pa": [7900.0, 7200.0, 6700.0], "log10_chance_per_collision": {"rev-vdW-DF2": [0.0, 0.0, 0.0], "r²SCAN+rVV10": [0.0, 0.0, 0.0], "optB88-vdW": [0.0, 0.0, 0.0], "RPBE": [0.0, 0.0, 0.0], "range": [0.0, 0.0, 0.0], "range_without_RPBE": [0.0, 0.0, 0.0]}}}, "in_rev-vdW-DF2": {"apart": {"ZnF2*": "Zn to 3 W; F to 1 W (×2)", "ZnF*": "Zn to 4 W; F to 1 W", "F*": "F to 2 W"}, "along_the_path": {"top": {"eV_against_the_top_on_the_structures_mesh": 0.0, "parting_Zn1–F2_Å": 2.42, "bonded": "Zn to 3 W; F to 2 W; F to 1 W"}, "after": {"eV_against_the_top_on_the_structures_mesh": -0.13, "parting_Zn1–F2_Å": 2.79, "bonded": "Zn to 3 W; F to 2 W; F to 1 W"}}, "at_the_top": {"bonds_to_the_slab_Å": {"Zn1–W(s)": [2.62, 2.77, 3.08], "F2–W(s)": [2.17, 2.22], "F3–W(s)": [2.07]}, "own_bonds_Å": {"Zn1–F3": 2.19}, "bader_charge_e": -1.14, "bader_charges_e": {"Zn1": 0.33, "F2": -0.74, "F3": -0.73}, "work_function_eV": {"clean": 5.02, "with_it": 4.79}, "d_band_centre_of_the_bonded_atoms_when_clean_eV": 0.0, "largest_move_of_a_slab_atom_Å": 0.11, "wavenumbers_cm-1": "26i 41 97 115 147 193 201 342 395", "structure_Å": "Zn1 0.00 0.00 2.26; F2 0.99 -2.15 1.73; F3 2.15 0.30 1.94; W(s) -1.31 0.52 0.05; W(s) -0.44 -2.08 0.05; W(s) 1.47 0.62 0.00; W(s) 2.35 -2.15 0.04"}}, "notes": ["No barrier was sought between the gas and its adsorbed state.", "In r²SCAN+rVV10 the top lies below the reactants or the products, so the barrier is only the rise to the higher of those."], "run_times": ["a search for a fragment's poses with the learned potential PET-MAD (67 atoms): 521 s on 16 vCPUs (Intel Xeon).", "a search for a step's saddles with the learned potential PET-MAD (67 atoms): 495 s on 16 vCPUs (AMD EPYC).", "rev-vdW-DF2 search for a saddle and its ends in our DFT code, with the learned potential PET-MAD choosing the steps, 2 runs (67 atoms): 702 to 1,825 s each on 16 vCPUs (AMD EPYC).", "rev-vdW-DF2 relaxation of a slab in our DFT code (64 atoms): 78 s on 16 vCPUs (Intel Xeon).", "rev-vdW-DF2 single point on a slab in our DFT code, with a search for lower electronic states, 3 runs (64 to 67 atoms): 35 to 337 s each on 16 vCPUs (AMD EPYC).", "r²SCAN+rVV10 single point on a slab in our DFT code, with a search for lower electronic states, 2 runs (64 to 67 atoms): 143 to 196 s each on 16 vCPUs (AMD EPYC, Intel Xeon).", "optB88-vdW single point on a slab in our DFT code, with a search for lower electronic states, 2 runs (64 to 67 atoms): 75 to 87 s each on 16 vCPUs (AMD EPYC, Intel Xeon).", "RPBE single point on a slab in our DFT code, with a search for lower electronic states, 2 runs (64 to 67 atoms): 36 to 48 s each on 16 vCPUs (AMD EPYC).", "searches for saddles and their ends with a learned potential, and not DFT (67 atoms): 15 s on one shared H100.", "rev-vdW-DF2 force constants of an adsorbate by finite differences in our DFT code (67 atoms): 395 s on 16 vCPUs (AMD EPYC)."]}